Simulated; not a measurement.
{"reaction": "SbCl2(NHMe) → SbCl2 + NHMe", "what": "Loss of NHMe from dichloro(methylamido)antimony as a radical, in the gas", "ligands": {"NHMe": "methylamido"}, "about": "Each species is calculated as one uncharged molecule in vacuum, in its lowest form found, whatever its form in a real solid, liquid or vapour. Molecules are chosen to fill series, and some have never been made.", "series": ["Loss of NHMe from MCl2(NHMe) as a radical, in the gas", "Loss of X from SbCl2X as a radical, in the gas", "Loss of NHMe from Sb(NHMe)Z2 as a radical, in the gas"], "method": {"program": "The DFT code, in Gaussian basis sets, with all electrons and scalar relativity (X2C).", "structures": "Shapes, conformers and spins were searched with the learned potential OrbMol-v2. The lowest few of each spin were then relaxed in PBE0-D3(BJ), which also gave the harmonic vibrations. That used x2c-TZVPPall on C and H, and the energies' basis on other atoms.", "energies": "Single points on those structures, each with a search for lower electronic states, in x2c-TZVPPall (quadruple zeta from K on) with added diffuse functions, and with no counterpoise correction. Open shells are unrestricted, and so is a singlet where that lowers it. Each species has the spin that is lowest in ωB97M-V, which is the main method. ωB97M(2) is a double hybrid.", "CCSD(T)": "On restricted Hartree–Fock orbitals, in x2c-TZVPPall, plus MP2's change on going to x2c-QZVPPall with added diffuse functions. Hf to Hg instead have cc-pwCVTZ-PP and cc-pwCVQZ-PP, with core potentials. The valence is correlated, with any shells just under it, and the rest is frozen. It isn't extrapolated to a complete basis.", "thermal_terms": "An ideal gas at 1 bar, of rigid rotors with PBE0-D3(BJ)'s unscaled harmonic vibrations. The entropy of modes under about 100 cm⁻¹ is damped by Grimme's formula. Only one conformer counts, so entropies and free energies of floppy molecules are rough. All the methods share these terms, and the spin–orbit shift.", "charges_and_bond_orders": "Intrinsic charges and spin populations come from the DFT code's own form of intrinsic atomic orbitals, and bond orders are Wiberg–Mayer indices in similar orbitals.", "spin_orbit_coupling": "Its shift is that of self-consistent two-component PBE0, in a triple-zeta basis with spin–orbit core potentials on heavy atoms. A light degenerate radical has its first-order lowering instead, and a free F, Cl or Br atom has its hydride's shift plus that lowering (an atom's from the DFT code's built-in PBE atom)."}, "check_against_measurements": "This reaction counts as unchecked, as the check had too few cases like it. On 36 measured main-group bond enthalpies (nearly all to H, halogens or alkyls, and none of them to Ga or In), ωB97M-V is off by a mean of 10 kJ/mol (3.1%), and passes the marks that were set beforehand.", "check_of_the_search": "Of 139 random reactions that were searched again, with 2.5 times the effort and other random starts, 0 of 263 species and 2 of 32 saddles came out over 4 kJ/mol lower. The largest fall in a barrier was 41 kJ/mol (13%). The reaction enthalpies moved by a mean of 0.1 kJ/mol (0.04%). That leaves out 1 whose repeat hadn't ended.", "products_less_reactants": {"enthalpy_at_298_K_kJ_per_mol": {"ωB97M-V": 256.3, "PBE0-D3(BJ)": 248.7, "r²SCAN-D4": 239.4, "ωB97M(2)": 267.3, "CCSD(T)": 261.3}, "agreement": "The 5 values agree on its sign. They span 28 kJ/mol, or 11% of ωB97M-V's.", "its_parts_kJ_per_mol": {"ωB97M-V electronic energy": 270.1, "spin–orbit shift": -1.6, "PBE0-D3(BJ) zero-point energy": -14.1, "heating to 298 K": 1.9}, "PBE0-D3(BJ)_entropy_at_298_K_J_per_mol_K": 171, "ωB97M-V_Gibbs_energy_at_1_bar_kJ_per_mol": {"298 K": 205, "500 K": 170, "700 K": 135}, "D3(BJ)_dispersion's_part_of_PBE0's_value_kJ_per_mol": 11.9}, "the_broken_bond_in_PBE0-D3(BJ)": {"ligand": "NHMe", "distances_Å": {"Sb–N": 1.988}, "bond_order": 0.95, "relaxed_force_constant_N_per_m": 281, "ligand's_intrinsic_charge_e": -0.3, "ligand's_Bader_charge_e": -0.46, "electronic_energy_to_part_the_unrelaxed_fragments_kJ_per_mol": 268, "their_relaxation_afterwards_kJ_per_mol": {"the rest": -2, "the ligand": -5}}, "ceilings_on_the_rate": {"method": "A rough ceiling, as no path was searched: the equilibrium constant, times the rate at which the two products would rejoin if every collision of hard spheres 5 Å across did so, and at most kT/h. A barrier to rejoining, a change of spin or the need to line up makes the real rate lower, perhaps by powers of ten. It's the forward rate alone, in the high-pressure limit, so a small molecule at a reactor's pressure can be far slower, and a surface far faster. The rates aren't checked against measurements, and an error of 10 kJ/mol changes one 8-fold at 300 °C. The methods share their entropies, whose error can be tenfold too, and isn't in the spread.", "200 °C": {"log10_of_the_rate_per_s": {"ωB97M-V": -9.4, "PBE0-D3(BJ)": -8.6, "r²SCAN-D4": -7.5, "ωB97M(2)": -10.6, "CCSD(T)": -10.0}, "spread_across_methods_in_powers_of_ten": 3.1, "in_ωB97M-V": {"set_by": "the products' parting", "ΔH_kJ_per_mol": 255, "log10_of_the_prefactor_of_exp(−ΔH/RT)_per_s": 18.7}}, "300 °C": {"log10_of_the_rate_per_s": {"ωB97M-V": -4.5, "PBE0-D3(BJ)": -3.8, "r²SCAN-D4": -3.0, "ωB97M(2)": -5.5, "CCSD(T)": -5.0}, "spread_across_methods_in_powers_of_ten": 2.5, "in_ωB97M-V": {"set_by": "the products' parting", "ΔH_kJ_per_mol": 254, "log10_of_the_prefactor_of_exp(−ΔH/RT)_per_s": 18.6}}, "400 °C": {"log10_of_the_rate_per_s": {"ωB97M-V": -1.1, "PBE0-D3(BJ)": -0.5, "r²SCAN-D4": 0.3, "ωB97M(2)": -1.9, "CCSD(T)": -1.5}, "spread_across_methods_in_powers_of_ten": 2.2, "in_ωB97M-V": {"set_by": "the products' parting", "ΔH_kJ_per_mol": 252, "log10_of_the_prefactor_of_exp(−ΔH/RT)_per_s": 18.5}}}, "species": [{"species": "SbCl2(NHMe)", "name": "dichloro(methylamido)antimony", "formula": "CH4Cl2NSb", "spin": "singlet", "starts_relaxed": {"by the learned potential": 24, "by DFT, until clearly higher": 2}, "in_PBE0-D3(BJ)": {"bonds_to_the_centre": [{"ligand": "Cl", "count": 1, "distances_Å": {"Sb–Cl": 2.369}, "bond_order": 0.78, "relaxed_force_constant_N_per_m": 186, "ligand's_intrinsic_charge_e": -0.41}, {"ligand": "Cl", "count": 1, "distances_Å": {"Sb–Cl": 2.346}, "bond_order": 0.83, "relaxed_force_constant_N_per_m": 205, "ligand's_intrinsic_charge_e": -0.38}, {"ligand": "NHMe", "count": 1, "distances_Å": {"Sb–N": 1.988}, "bond_order": 0.95, "relaxed_force_constant_N_per_m": 281, "ligand's_intrinsic_charge_e": -0.3}], "angles_degrees": {"Cl–Sb–Cl": [95], "Cl–Sb–N": [95, 100]}, "centre's_charge_e": {"intrinsic": 1.09, "Bader": 1.61}, "dipole_moment_D": 3.16, "highest_filled_level_eV": -7.47, "orbital_gap_eV": 5.9, "zero_point_energy_kJ_per_mol": 147.8, "entropy_at_298_K_J_per_mol_K": 384, "strongest_harmonic_infrared_bands_[cm⁻¹,km/mol]": [[338, 62], [360, 58], [445, 90], [1112, 78], [3028, 49]], "atoms_Å": "Sb 0.000 0.000 0.000; Cl -1.077 2.001 -0.669; Cl 1.748 1.087 1.124; C -1.418 0.586 2.630; N -1.036 -0.411 1.646; H -2.226 1.241 2.291; H -0.554 1.209 2.865; H -1.729 0.093 3.553; H -1.758 -1.099 1.478"}}, {"species": "SbCl2", "name": "antimony dichloride", "formula": "Cl2Sb", "spin": "doublet", "⟨S²⟩_in_ωB97M-V": 0.754, "starts_relaxed": {"by the learned potential": 8, "by DFT, until clearly higher": 3}, "in_PBE0-D3(BJ)": {"bonds_to_the_centre": [{"ligand": "Cl", "count": 2, "distances_Å": {"Sb–Cl": 2.336}, "bond_order": 0.94, "relaxed_force_constant_N_per_m": 220, "ligand's_intrinsic_charge_e": -0.35}], "angles_degrees": {"Cl–Sb–Cl": [98]}, "centre's_charge_e": {"intrinsic": 0.7, "Bader": 1.08}, "centre's_intrinsic_spin_population": 0.9, "dipole_moment_D": 2.43, "highest_filled_level_eV": -6.36, "orbital_gap_eV": 3.0, "zero_point_energy_kJ_per_mol": 5.2, "entropy_at_298_K_J_per_mol_K": 310, "strongest_harmonic_infrared_bands_[cm⁻¹,km/mol]": [[126, 2], [361, 79], [379, 32]], "atoms_Å": "Sb 0.000 0.000 0.000; Cl 1.176 -1.853 0.801; Cl -2.117 -0.566 0.812"}}, {"species": "NHMe", "name": "methylaminyl radical", "formula": "CH4N", "smiles": "C[NH]", "spin": "doublet", "⟨S²⟩_in_ωB97M-V": 0.754}], "run_times": ["search over shapes, conformers and spins, with the learned potential OrbMol-v2, 3 runs (3 to 9 atoms): 15 to 31 s each on 4 vCPUs (AMD EPYC).", "PBE0-D3(BJ) relaxations and vibrations, in the DFT code, 3 runs (3 to 9 atoms): 23 to 329 s each on 4 vCPUs (AMD EPYC).", "single points in four functionals, with PBE0's charges and bond orders, in the DFT code, 3 runs (3 to 9 atoms): 20 to 83 s each on 4 vCPUs (AMD EPYC).", "PBE0 single points without and with spin–orbit coupling, in the DFT code, 3 runs (3 to 9 atoms): 8 to 18 s each on 4 vCPUs (AMD EPYC).", "CCSD(T) in a triple-zeta basis, and MP2 in a quadruple-zeta one, in the DFT code (9 atoms): 36 s on 16 vCPUs (AMD EPYC).", "CCSD(T) in a triple-zeta basis, and MP2 in a quadruple-zeta one, in the DFT code (3 atoms): 17 s on 8 vCPUs (AMD EPYC).", "CCSD(T) in a triple-zeta basis, and MP2 in a quadruple-zeta one, in the DFT code (6 atoms): 11 s on 4 vCPUs (AMD EPYC).", "PBE0-D3(BJ) single points of the two unrelaxed fragments, in the DFT code (3 atoms): 7 s on 4 vCPUs (AMD EPYC)."]}